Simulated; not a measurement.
{"property": "XPS core-level shifts at a defect", "host": "β-Ga₂O₃", "formula": "Ga2O3", "space_group": "C2/m", "defect": "Al on a site of Ga next to Ti on a site of Ga", "symbol": "Al_Ga–Ti_Ga(+1)", "charge": 1, "series": ["Core-level shifts of Al in β-Ga₂O₃", "Core-level shifts of Ti in β-Ga₂O₃", "Core-level shifts of the host's atoms around a guest on a site of Ga next to Ti on a site of Ga in β-Ga₂O₃"], "method": "Every value is calculated by DFT, and not measured, in the plane-wave PAW program VASP 6.6.1. The cell has 170 sites, on a lattice from r²SCAN in our DFT code, with one mean-value k-point, a cutoff of 410 eV, a finer grid for the density than usual and the PAW files Al_GW, Ga_d_GW, O and Ti_sv. The start is the lowest state of this charge in an earlier search of many sites, shapes and spins, in r²SCAN and HSE06. Its relaxation is in the meta-GGA r²SCAN, as a closed shell. That state's bonds, charges and core levels are used to choose at most three atoms, within 5.5 Å of the defect. On that structure, r²SCAN, the screened hybrid HSE06 and the GGA PBEsol give each one's binding energy as the difference of two total energies (ΔSCF), without and with a whole core hole. Its electron leaves the cell, the valence electrons relax, and the atoms and the other core electrons are held. The hole has no spin, and there is no spin–orbit coupling. Such an energy holds a constant of the PAW file, so only its shift is given, from a reference in the same supercell. Our own code aligns each cell with the perfect one by its far atoms' core levels, and takes out the potential of a charged defect's images, as Kumagai and Oba's point charges (Phys. Rev. B 89, 195205) in the crystal's calculated static permittivity. Bader charges are from critic2, with the smooth valence density summed in the whole density's basins, so they can differ from all-electron ones. The warm-ups start from neutral atoms' density, which in a charged cell draws a harmless warning from VASP's mixer (BRMIX).", "definitions": "A positive shift is to a higher binding energy. It's that between two peaks of one sample, with one Fermi level, in the limit of few defects. A defect that moves the Fermi level also moves all the peaks together, which isn't counted. A charged defect's own potential is counted, with no screening by free carriers or by a nearby defect of the other sign. The initial-state part is from the Kohn–Sham core level in the ground state, and the screening part is the rest, which is negative where the electrons screen the hole better than at the reference. The final state is the one that an SCF with a closed shell reached, and there are no satellites, widths or intensities. Few atoms lie beside a dilute defect, so a shift doesn't show that its peak could be seen. A small v is a vacancy.", "lab_check": "This method missed its lab check, whose mark was a mean miss of 25%. On 36 shifts of a host's atom with one or two known bonds changed, r²SCAN's mean miss was 0.63 eV, or 56% of the measured shifts' mean size (59% in HSE06 and 52% in PBEsol). Of the 34 that were measured at 0.3 eV or more, it gave 33 the right sign and 1 almost no shift, but it gave the smaller shift of Si–H in silicon the wrong sign. All are lines of O, C, Si, Ge or As, so no metal's line was checked, and none was measured at a lone defect in a bulk crystal. They are of the same bond at a surface, at an interface or in a film, where its strain, screening and charge differ. Our shift was too large in 13 of the 14 where our defect was charged (mostly O–H), and too small in 15 of the 22 where it was neutral. On 6 shifts between two forms of a guest, mostly in heavily doped or implanted samples, r²SCAN's mean miss was 2.55 eV (89%), with every sign right. Most of that miss is from two shifts in SiO₂ between forms of opposite charge, which it made about 2.5 times too large.", "known_error": "In our tests in r²SCAN, a cell about twice as large moved 35 shifts at 16 charged defects by a mean 0.02 eV (1.5% of their mean size) and at most 0.08, and 12 shifts at 6 neutral ones by a mean 0.04 eV (6%) and at most 0.15, at a deep defect in silicon. A cutoff of 600 eV with harder PAW files for the light elements moved 20 shifts by a mean 0.01 eV (0.7%). Like atoms' core levels in the perfect cells differ by up to 0.04 eV, and mostly by under 0.01, so a shift of under 0.1 eV means little. Searching 61 defects again, with three times the random moves, found a lower state at 7 of their 183 stable charges (4%).", "notes": ["In our tests on a few gas molecules, the frozen core of this PAW file for Al put two Al 2p shifts a mean 0.15 eV (12%) off all-electron ΔSCF's in PySCF."], "lines": [{"line": "Al 2p", "atom": "Al1", "which": "the defect's own Al", "neighbours_in_r²SCAN": "6 O at 1.87 to 2.01 Å", "Bader_charge_in_r²SCAN_e": 2.53, "against": "the line of Al_Ga(0) in the same crystal", "shift_eV": {"r²SCAN": 0.5, "HSE06": 0.51, "PBEsol": 0.48}, "agreement_between_methods": "The three methods agree on the sign. They span 0.03 eV, or 6% of their mean size.", "parts_in_r²SCAN_eV": {"initial_state": 0.52, "screening": -0.02}, "alignment_and_images_included_in_r²SCAN_eV": 0.32, "reference_sites_in_r²SCAN": [{"neighbours": "6 O at 1.88 to 2.00 Å", "Bader_charge_e": 2.53}]}, {"line": "Ti 2p", "atom": "Ti2", "which": "the defect's own Ti", "neighbours_in_r²SCAN": "6 O at 1.88 to 2.11 Å", "Bader_charge_in_r²SCAN_e": 2.34, "against": "the line of Ti_Ga(+1) in the same crystal", "note": "With the hole the lowest empty level lies only 0.18 eV in r²SCAN and 0.10 eV in PBEsol above the highest filled one, at this k-point. So some charge may have fallen towards that hole, or another final state may lie close by, and this shift is less sure. With the hole in the reference the lowest empty level lies only 0.13 eV in PBEsol above the highest filled one, at this k-point. So some charge may have fallen towards that hole, or another final state may lie close by, and this shift is less sure.", "shift_eV": {"r²SCAN": 0.02, "PBEsol": 0.02}, "no_value": {"HSE06": "A run crashed, or passed its limit of time or memory."}, "agreement_between_methods": "The two methods agree that it's within 0.1 eV of zero. They span 0.00 eV.", "parts_in_r²SCAN_eV": {"initial_state": 0.02, "screening": 0.0}, "alignment_and_images_included_in_r²SCAN_eV": -0.01, "reference_sites_in_r²SCAN": [{"neighbours": "6 O at 1.88 to 2.10 Å", "Bader_charge_e": 2.35}]}, {"line": "O 1s", "atom": "O6", "which": "the O whose bonds the defect changes most, or one of several such, which is on or near a site of its own, 1.9 Å from the nearest part of the defect", "neighbours_in_r²SCAN": "1 Ga at 1.88 Å, 1 Ti at 1.89 Å and 1 Al at 1.96 Å", "Bader_charge_in_r²SCAN_e": -1.31, "against": "the line of O on the same kind of site in the perfect crystal", "shift_eV": {"r²SCAN": 0.74, "HSE06": 0.78, "PBEsol": 0.69}, "shift_from_the_mean_line_of_all_its_sites_eV": {"r²SCAN": 0.52, "HSE06": 0.55, "PBEsol": 0.47}, "agreement_between_methods": "The three methods agree on the sign. They span 0.09 eV, or 12% of their mean size.", "parts_in_r²SCAN_eV": {"initial_state": 0.9, "screening": -0.16}, "alignment_and_images_included_in_r²SCAN_eV": 0.31, "reference_sites_in_r²SCAN": [{"share": 0.33, "neighbours": "4 Ga at 1.87 to 2.08 Å", "Bader_charge_e": -1.31, "shift_from_the_mean_eV": 0.1}, {"share": 0.33, "neighbours": "3 Ga at 1.84 to 1.94 Å", "Bader_charge_e": -1.3, "shift_from_the_mean_eV": 0.12}, {"is_this_atom's": true, "share": 0.33, "neighbours": "3 Ga at 1.84 to 1.94 Å", "Bader_charge_e": -1.3, "shift_from_the_mean_eV": -0.22}]}], "structure_in_r²SCAN": {"shape": "One Al lies on a 6-fold site of Ga, with 6 O at 1.87 to 2.01 Å. One Ti lies on a 6-fold site of Ga, with 6 O at 1.88 to 2.11 Å. Those two atoms are 3.05 Å apart. The site of Ga that holds Al is of kind 2 of 2, which has 6 O at 1.94 to 2.07 Å in the perfect crystal. The site of Ga that holds Ti is of kind 2 of 2, which has 6 O at 1.94 to 2.07 Å in the perfect crystal.", "largest_force_eV_per_Å": 0.03, "nearest_and_most_shifted_atoms": {"columns": "atom, x, y and z (Å from the defect's middle), Bader charge (e), and initial-state shift (eV; Al 2p, Ga 2p, O 1s and Ti 2p) from its own site in the perfect crystal, or for one of the defect's own atoms from its reference", "rows": ["Al1 -0.007 1.526 0.061 +2.53 +0.52", "Ti2 0.007 -1.526 -0.061 +2.34 +0.02", "O3 -1.839 1.483 -0.300 -1.39 +0.25", "O4 0.333 2.941 -1.111 -1.40 +0.13", "O5 0.328 -3.014 -1.168 -1.23 +0.98", "O6 0.300 0.006 -1.129 -1.31 +0.90", "O7 -1.895 -1.543 -0.318 -1.25 +0.82", "O8 1.831 1.468 0.657 -1.39 +0.24", "O9 -0.170 2.948 1.396 -1.39 +0.22", "O10 1.888 -1.533 0.655 -1.30 +0.47", "O11 -0.174 0.008 1.374 -1.38 +0.39", "O12 -0.163 -3.027 1.401 -1.30 +0.43", "Ga13 0.015 4.518 0.002 +2.00 +0.27", "Ga14 1.721 3.016 2.095 +2.00 +0.29", "Ga15 1.736 -0.009 2.098 +2.00 +0.38", "Ga16 0.000 -4.622 0.034 +2.00 +0.51", "Ga17 -0.111 -0.009 -2.966 +1.92 +0.54", "Ga18 -0.115 -3.070 -2.989 +1.92 +0.51", "Ga19 -2.906 0.007 -0.604 +1.91 +0.47"]}, "references": {"Al_Ga(0)": "One Al lies on a 6-fold site of Ga, with 6 O at 1.88 to 2.00 Å. The site of Ga that holds Al is of kind 2 of 2, which has 6 O at 1.94 to 2.07 Å in the perfect crystal.", "Ti_Ga(+1)": "One Ti lies on a 6-fold site of Ga, with 6 O at 1.88 to 2.10 Å. The site of Ga that holds Ti is of kind 2 of 2, which has 6 O at 1.94 to 2.08 Å in the perfect crystal."}, "primitive_cell_Å": ["0.0000 3.0398 0.0000", "-1.3888 0.0000 5.6410", "6.1283 -1.5199 0.0022"], "supercell_matrix": [[-2, -2, -1], [-4, 1, 0], [1, -1, -2]], "nearest_image_Å": 12.6}, "run_times": ["r²SCAN relaxation in VASP, with core levels and a triplet's single point, 3 runs (170 atoms): 1,975 to 2,640 s each on 16 vCPUs (AMD EPYC).", "r²SCAN relaxation of the perfect cell in VASP, with core levels (170 atoms): 1,010 s on 16 vCPUs (AMD EPYC).", "r²SCAN single point in VASP, and its Bader charges in critic2, 4 runs (170 atoms): 614 to 876 s each on 16 vCPUs (AMD EPYC).", "r²SCAN single points without a core hole and with each, in VASP, from a semilocal warm-up, 4 runs (170 atoms): 685 to 2,143 s each on 16 vCPUs (AMD EPYC, Intel Xeon).", "HSE06 single point without a core hole, in VASP, from a semilocal warm-up, 4 runs (170 atoms): 1,990 to 2,731 s each on 16 vCPUs (AMD EPYC, Intel Xeon).", "HSE06 single point with a core hole, in VASP, from a semilocal warm-up, 6 runs (170 atoms): 2,647 to 5,674 s each on 16 vCPUs (AMD EPYC, Intel Xeon).", "PBEsol single points without a core hole and with each, in VASP, from a semilocal warm-up, 4 runs (170 atoms): 481 to 2,182 s each on 16 vCPUs (AMD EPYC).", "PBEsol single point without a core hole, in VASP, from a semilocal warm-up (170 atoms): 371 s on 16 vCPUs (AMD EPYC).", "HSE06 single point in VASP, with no result as it passed its time limit: 25,204 s on 16 vCPUs (AMD EPYC)."]}